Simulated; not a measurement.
{"formula": "Bi2Te3", "space_group": "R-3m", "property": "an error bar on a formation energy", "method": {"name": "BEEF-vdW's ensemble, starting from the crystal as relaxed in r²SCAN+rVV10", "program": "VASP 6.6.1", "settings": {"compare": "elements"}, "run_in": "BEEF-vdW", "as_run": ["Energies in BEEF-vdW, by VASP. Each spread is one standard deviation over its ensemble of functionals, with the structures and densities held.", "The crystal was relaxed again in BEEF-vdW, and its volume grew by 9.3%."], "by_quantity": ["formation energy: BEEF-vdW, with its ensemble's spread"], "in_general": "The crystal, its elements and competing phases are relaxed in BEEF-vdW, a trained functional with an ensemble of variants (Wellendorff et al., 2012). Of our 124 nonmagnetic compounds, 65% had a measured enthalpy within one spread. BEEF-vdW's formation enthalpies were 0.18 eV per atom too shallow for insulators, 0.12 for carbides, nitrides and borides, and about right for intermetallics. The spread misses errors that all variants share, as in NiO. VASP gives the energies, their parts, forces and stresses, and ASE makes the ensemble's members from the parts. Our own scripts step the structures to their minima, take differences between phases, and work out the members' spread and shares."}, "notes": ["Energies in BEEF-vdW, by VASP. Each spread is one standard deviation over its ensemble of functionals, with the structures and densities held.", "It wasn't set against any competing phase."], "caution": "Some of these results are doubtful; see the notes after them.", "structure": {"cell": {"a": 4.393, "c": 31.47}, "sites": [["Bi", "6c", 0, 0, 0.3982], ["Te", "3a", 0, 0, 0], ["Te", "6c", 0, 0, 0.2141]], "relaxed_in": "r²SCAN+rVV10", "starting_structure": "a measured one from the Crystallography Open Database"}, "values": {"formation_energy_in_BEEF-vdW_in_eV_per_atom": "-0.234 (relaxed again to a volume 9% larger than its ground state's)", "spread_of_the_formation_energy_over_BEEF-vdW's_ensemble_in_eV_per_atom": "0.063 (relaxed again to a volume 9% larger than its ground state's)"}, "notes_on_the_results": {"notes": ["The crystal was relaxed again in BEEF-vdW, and its volume grew by 9.3%.", "Formation energy: −0.234 eV per atom, with a spread of 0.063, from rhombohedral Bi (space group R-3m) and trigonal Te (space group P3_121).", "In BEEF-vdW the crystal relaxed again to a volume 9% larger than its ground state's. So a difference from a value for the ground state's structure may be partly the structure's."], "on_the_method": {"uncertainty_of_the_calculation": {"formation energy": "0.06 eV per atom"}}}, "run_times": {"this_calculation": ["VASP, BEEF-vdW single point (5 atoms, 49 k-points, light settings): 24 s on 16 vCPUs (AMD EPYC).", "The learned potential PET-OMat, finite-difference Hessian to precondition DFT's relaxation, 3 runs (5 atoms): 7 to 9 s each on 4 vCPUs (AMD EPYC), summing to 24 s.", "VASP, BEEF-vdW relaxation, 3 runs (5 atoms): from 2.3 min (64 k-points, 5 steps) to 4.4 min (64 k-points, 7 steps) on 16 vCPUs (AMD EPYC), summing to 9.7 min.", "VASP, BEEF-vdW single point with its error ensemble, 3 runs: from 13 s (3 atoms, 240 k-points) to 79 s (2 atoms, 320 k-points) on 16 vCPUs (AMD EPYC), summing to 2.0 min.", "Together these used 3.2 vCPU-hours."]}}